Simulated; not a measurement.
{"formula": "Ba2Sr2La2Cu6O13", "space_group": "Fmm2", "property": "refractive index and optical absorption", "method": {"name": "r²SCAN by independent particles, moved to HSE06's gap, without excitons, local fields, phonons or spin–orbit coupling", "program": "dft", "known_error": "We have no test on magnets, and in our tests on 54 other crystals with direct gaps over 1.2 eV, it missed the refractive index measured below the gap by 3% on average."}, "notes": ["The onsets share the error of HSE06's gap. In our tests on nine magnetic oxides of copper, HSE06's gap was always wider than the measured one, by 1.4 eV on average.", "Coordinates of k are in the reciprocal axes of the conventional cell.", "The remaining notes are on the crystal's structure and ground state.", "r²SCAN binds monovalent Cu in oxides too weakly against divalent Cu and the metal, by about 0.1 eV for each Cu atom in our test against measurement. So it makes Cu₂O unstable against CuO and Cu, though the real one is stable.", "r²SCAN can choose the wrong magnetic order, or give one to a crystal that really has none."], "caution": "Some of these results are doubtful; see the notes after them.", "structure": {"cell": {"a": 7.706, "b": 7.861, "c": 23.43}, "sites": [["Ba", "8d", 0.2443, 0, 0], ["Sr", "8d", 0.2462, 0, 0.1889], ["La", "8d", 0.2503, 0, 0.8407], ["Cu", "8c", 0, 0.238, 0.0954], ["Cu", "8c", 0, 0.249, 0.4167], ["Cu", "8c", 0, 0.2484, 0.7638], ["O", "4a", 0, 0, 0.1047], ["O", "4a", 0, 0, 0.2689], ["O", "4a", 0, 0, 0.4083], ["O", "4a", 0, 0, 0.7749], ["O", "4a", 0, 0, 0.9099], ["O", "8b", 0.25, 0.25, 0.2722], ["O", "8b", 0.25, 0.25, 0.4081], ["O", "8c", 0, 0.2138, 0.6702], ["O", "8c", 0, 0.2358, 0.5186]], "relaxed_in": "r²SCAN", "starting_structure": "a calculated one from the Materials Project"}, "values": {"refractive_index_at_long_wavelengths": 2.43, "electronic_permittivity": 5.91, "refractive_index_at_589_nm": 2.78, "refractive_index_at_589_nm_by_polarisation": {"along a": 2.63, "along b": 3.28, "along c": 2.35}, "birefringence_at_long_wavelengths": 0.571, "birefringence_at_589_nm": 0.929, "abbe_number": null, "onset_of_direct_absorption_at_1_per_μm_eV": 2.45, "onset_above_band_gap_eV": 0.03, "onset_of_direct_absorption_at_10_per_μm_eV": 2.85, "direct_absorption_at_589_nm_per_μm": 0, "efficiency_of_an_ideal_solar_cell_0.5_μm_thick_by_direct_absorption_percent": 13.2}, "ground_state": {"method": "r²SCAN", "program": "dft", "energy_above_hull_meV_per_atom": 25, "magnetic_order": "antiferromagnetic"}, "notes_on_the_results": {"notes": ["Every transition is moved up by 1.82 eV, which makes the least direct gap 2.44 eV, as in HSE06. The band gap in HSE06 is 2.42 eV, and without phonons nothing is absorbed between the two. The calculated cell is nearly 2 copies of a smaller one, whose bands it folds together, so the least direct gap here may be an indirect gap of that smaller cell.", "The transition across r²SCAN's least direct gap, at the zone-boundary point k = (1, 0, 0) in this cell's folded zone, is weak: its Kane energy 2|p|²/m is 0.03 eV, as a mean over polarisations (0.00 along a, 0.00 along b and 0.10 along c). No transition at that point up to 3.0 eV higher has a mean Kane energy of 1 eV.", "The polarisations' onsets lie close together: their spread, from where one reaches 1 per μm to where all do, is 0.06 eV.", "Up to 9 eV, the mean ε₂, smoothed by 0.1 eV, has peaks of 14 at 3.1 eV and 3.1 at 5.8 eV.", "The mean index rises by 0.5455 from 656 to 486 nm, for an Abbe number of 3.3, which doesn't count, since the crystal absorbs at or near those wavelengths.", "Sunlight (AM1.5G) offers 7.3 mA/cm² above the band gap of 2.42 eV, of which a film 500 nm thick on a mirror, with no reflection at its front, absorbs 6.8. With only the radiative loss of a perfect absorber with that gap, a film's efficiency would be 13.2%. That is as uncertain as the absorption near the edge.", "The shift exceeds the gap that it corrects, so the strength of the absorption near the edge is uncertain. Where that absorption is strong, the index is uncertain too, even at long wavelengths. In a magnet one shift for all transitions is crude, and those within an ion's own shell, which colour many such crystals, are missing. r²SCAN misplaces the f levels of La, so the transitions from or to them are unreliable.", "The remaining notes are on the crystal's structure and ground state.", "Without a U, the gap in r²SCAN of a compound with moments on an open d shell can be several times too narrow."]}, "run_times": {"this_property": ["HSE06 single point with band energies (25 atoms, 25 k-points, bands at 5 k-points, spin-polarised): 1.9 min on 16 vCPUs (AMD EPYC).", "r²SCAN single point with independent-particle optics (25 atoms, 100 k-points, 50-point k-mesh for the optics, 247 bands, k·p interpolation between the k-points, spin-polarised): 2.8 min on 16 vCPUs (AMD EPYC).", "r²SCAN single point with independent-particle optics (25 atoms, 100 k-points, 1 k-point for the optics, 77 empty bands, spin-polarised): 2.9 min on 16 vCPUs (AMD EPYC).", "Together these used 2.0 vCPU-hours."]}}